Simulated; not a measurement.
{"formula": "Sc4SeS5", "space_group": "C2/m", "property": "self-trapping of a carrier as a small polaron", "of": {"carrier": "hole"}, "method": {"name": "r²SCAN supercell at one k-point, searched from several distortions in PBEsol, with the carrier's self-interaction avoided by taking its energy from an orbital of the distorted, neutral cell and its forces from a run with a twentieth of it, and corrected for the cell's size", "program": "VASP 6.6.1, with our DFT code for the permittivities, and pydefect 0.10.1 for the correction", "known_error": "In 34 cases in oxides and halides, of which only three were free holes, it agreed with measurement on whether a carrier traps itself."}, "caution": "Some of these results are doubtful; see the notes after them.", "values": {"trapping_energy_eV": null}, "structure": {"cell": {"a": 16.132, "b": 3.732, "c": 7.65, "beta": 105.49}, "sites": [["Sc", "4i", 0.1809, 0, 0.1175], ["Sc", "4i", 0.495, 0, 0.7297], ["Se", "2a", 0, 0, 0], ["S", "2c", 0, 0, 0.5], ["S", "4i", 0.3386, 0, 0.1343], ["S", "4i", 0.3379, 0, 0.674]], "relaxed_in": "r²SCAN", "starting_structure": "a calculated one from the Alexandria database"}, "ground_state": {"method": "r²SCAN", "program": "our DFT code", "energy_above_hull_meV_per_atom": 95, "magnetic_order": "none"}, "notes_on_the_results": {"notes": ["The supercell has 50 atoms, and its images lie 9.8 Å apart. In that cell, at one mean-value k-point, away from Γ, VASP relaxed six starting distortions with PBEsol, and then with r²SCAN the lowest that stayed localised and the likeliest that didn't. In r²SCAN, at that k-point, the undistorted cell's highest filled orbital is 76% on S, 17% on Sc and 7% on Se, counting only what lies within spheres about the atoms. The hole's level is the energy of the highest filled orbital of the distorted, neutral cell.", "Self-trapping energy: not settled, since from one starting structure its level reached the other band edge, which a semilocal gap puts too near, and the method can't follow it there.", "In the lowest state whose relaxation finished in r²SCAN, the hole costs 0.00 eV more than a free one at the valence-band top, and its level lies 0.49 eV above that edge. These numbers, and the structure below, are only for information and may be wrong.", "The carrier is shared by two S, which close from 3.53 to 3.23 Å and hold 37% and 20% of its orbital.", "These energies already include pydefect's correction for the cell's small size, mostly for the ions' polarisation beyond it. It lowers the hole's energy by 0.16 eV and deepens its level by 0.31 eV, but those parts depend on the supercell. The correction uses a high-frequency permittivity of 6.2 to 7.7 by axis, and a static permittivity of 14 to 21 by axis, from our DFT code's perturbation theory with r²SCAN. That functional gives this crystal a direct gap of only 0.44 eV, so the permittivity is a rough one, from a coarse k-mesh that avoids the points of high symmetry.", "The remaining notes are on the crystal's structure and ground state.", "In r²SCAN, a gap as narrow as this crystal's is often half the real one, or less."]}, "run_times": {"this_property": ["Our DFT code, r²SCAN single point (10 atoms, 36 k-points): 7 s on 4 vCPUs (AMD EPYC).", "Our DFT code, r²SCAN DFPT permittivity and Born charges with their ground state (10 atoms, 36 k-points): 82 s on 16 vCPUs (AMD EPYC).", "Our DFT code, r²SCAN DFPT Γ-point phonons with their ground state (10 atoms, 36 k-points): 5.0 min on 16 vCPUs (AMD EPYC).", "pydefect, finite-size charge corrections, 6 runs: 3 to 7 s each on 4 vCPUs (AMD EPYC), summing to 27 s."]}}